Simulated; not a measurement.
{"material": "amorphous Sn₄₅Ga₂₈Si₂₀Hf₇ oxide", "family": "amorphous oxide semiconductors", "design": {"base": "Sn", "second": "Si", "second_percent": 20, "third": "Hf", "third_percent": 7, "fourth": "Ga", "fourth_percent": 28}, "nominal_atomic_percent": {"Ga": 9.79, "Hf": 2.45, "O": 65.03, "Si": 6.99, "Sn": 15.73}, "method": "One cell of this glass, which learned potentials quenched from the melt and DFT then relaxed. One cell's values scatter about the glass's. Springs kept the hot anions from pairing. So fast a quench leaves more disorder than a real glass has, and the composition may really crystallise or unmix. VASP then calculated the cells in r²SCAN+rVV10 at one k-point, without spin. A cell counts as relaxed if no force is over 0.15 eV/Å. A learned potential proposes how the ions follow a strain or a field, and directions in which it slides are pinned. That can leave one cell's modulus a fifth too high. The moduli are Voigt's averages, an upper bound. Neighbours are counted within 1.32 times the cation's usual distance to its three nearest anions, and their means are over the cations. The mean bond length averages each kind of bond's median. The formation energy is from the elements' crystals and molecules, whose runs had their own cutoff and k-meshes, with no correction. The electrons' responses are plain r²SCAN's. The spectrum is of independent electrons on a finer mesh, with the empty bands raised by HSE06's shift. Tauc's line is fitted where α is 30,000 to 200,000 per cm, and no gap is given where it ends well below the cells' lowest transitions. The index is at 633 nm, from ε∞ in a finite field, with that spectrum's dispersion.", "check_against_measurements": {"summary": "Against measurements on dense films and bulk glasses of oxides and oxynitrides, this method's mean error, and its root-mean-square error in a change, were: density 1% low and 5% (45 cases); Young's modulus 18% low and 21% (29 cases); index 1% high and 3% (34 cases); dielectric constant κ 3% low and 37% (76 cases); Tauc gap 13% low and 23% (31 cases, and 1 with no value). Over amorphous materials of all sorts, they were 1% high and 2% for 50 bond lengths, and 1% high and 13% for 53 coordination numbers. No formation energy or thermal conductivity was compared.", "properties": {"density": {"bar": "met", "least_change_taken_as_resolved": "12%"}, "Young's modulus": {"bar": "missed, with an error in a change of 21% (23% among films), against a bar of 11% and 64% for predicting no change", "least_change_taken_as_resolved": "26%"}, "refractive index": {"bar": "missed, with an error in a change of 4.1% among films, against a bar of 3.5% and 19% for predicting no change", "least_change_taken_as_resolved": "7%"}, "dielectric constant κ": {"bar": "missed, with an error in a change of 37% (45% among films), against a bar of 15% and 90% for predicting no change", "least_change_taken_as_resolved": "57%"}, "mean bond length": {"bar": "missed, with an error in a change of 2.7% among films, against a bar of 2% and 22% for predicting no change", "least_change_taken_as_resolved": "4%"}, "mean coordination number": {"bar": "missed, with an error in a change of 13% (15% among films), against a bar of 10% and 69% for predicting no change", "least_change_taken_as_resolved": "17%"}}}, "atoms_in_the_cell": {"Ga": 10, "Hf": 3, "O": 67, "Si": 7, "Sn": 16}, "density_g_per_cm3": 5.933, "youngs_modulus_gpa": 112.42, "mean_coordination": 5.306, "mean_bond_length_angstrom": 1.976, "formation_energy_ev_per_atom": -2.209, "static_dielectric_constant": 13.672, "refractive_index": 1.953, "bulk_modulus_gpa": 107.604, "shear_modulus_gpa": 42.394, "electronic_dielectric_constant": 3.687, "hse06_gap_between_levels_at_gamma_ev": 3.277, "failures": [], "structure_from_the_learned_potential": {"cubic_cell_side_angstrom": 10.748, "positions_angstrom": {"Ga": [[5.721, 9.652, 9.297], [10.679, 10.384, 3.173], [0.78, 7.549, 4.535], [0.365, 7.506, 8.824], [5.762, 5.833, 3.633], [7.378, 3.31, 2.126], [3.138, 10.438, 4.285], [2.685, 4.805, 4.305], [3.686, 7.651, 2.59], [3.626, 6.983, 10.009]], "Hf": [[9.659, 8.25, 0.61], [6.473, 0.922, 6.854], [6.158, 6.458, 7.558]], "O": [[3.208, 3.068, 3.541], [1.391, 3.346, 0.984], [6.252, 8.212, 8.24], [2.864, 0.138, 6.03], [9.956, 0.134, 8.305], [5.769, 9.813, 5.582], [9.974, 6.456, 4.252], [8.854, 9.754, 10.414], [3.936, 5.967, 3.619], [8.131, 10.538, 6.269], [2.735, 1.001, 0.691], [0.272, 3.082, 7.404], [9.971, 9.001, 2.325], [2.195, 7.06, 8.81], [9.253, 0.438, 4.022], [1.917, 6.411, 5.384], [8.632, 1.647, 10.222], [4.867, 2.071, 5.968], [10.737, 6.492, 1.18], [4.84, 10.699, 7.879], [0.791, 8.792, 10.452], [1.729, 7.655, 2.885], [7.805, 6.867, 0.736], [0.836, 1.732, 9.747], [0.077, 8.267, 7.221], [6.066, 4.522, 6.38], [2.964, 4.25, 6.116], [7.542, 5.173, 8.569], [2.793, 6.545, 0.946], [9.972, 4.035, 9.618], [0.364, 9.271, 4.802], [5.932, 3.985, 3.193], [5.996, 2.504, 8.338], [0.428, 2.88, 3.925], [9.586, 4.159, 5.497], [8.549, 3.137, 3.51], [9.592, 6.926, 9.662], [5.252, 0.452, 10.473], [8.473, 8.47, 4.904], [3.725, 8.586, 6.837], [8.177, 2.308, 6.715], [6.781, 9.594, 2.659], [6.348, 1.782, 1.648], [7.249, 0.111, 8.688], [4.396, 0.614, 3.238], [0.158, 0.847, 6.041], [5.395, 6.513, 10.293], [4.388, 3.437, 10.533], [3.863, 8.707, 4.235], [1.875, 4.381, 9.153], [4.28, 5.561, 8.006], [3.647, 9.304, 1.586], [0.309, 5.668, 7.695], [1.302, 5.154, 2.956], [8.064, 6.34, 6.337], [3.87, 8.852, 9.71], [5.507, 7.121, 2.131], [7.145, 3.944, 0.344], [3.02, 2.217, 8.195], [7.556, 6.095, 3.738], [1.705, 0.227, 3.328], [9.402, 4.161, 1.398], [10.723, 1.164, 1.762], [6.206, 8.929, 0.284], [2.175, 10.391, 8.432], [5.542, 7.088, 5.604], [6.783, 1.316, 4.647]], "Si": [[3.416, 10.129, 7.355], [6.225, 7.354, 0.674], [1.415, 6.408, 1.837], [4.801, 8.511, 5.59], [8.442, 6.874, 4.828], [8.72, 0.217, 9.389], [0.398, 4.254, 8.487]], "Sn": [[2.456, 9.909, 10.65], [7.478, 10.168, 4.349], [9.553, 2.122, 5.118], [8.027, 4.296, 6.762], [1.065, 1.302, 7.789], [10.252, 2.5, 0.355], [10.059, 4.529, 3.398], [9.953, 9.787, 6.43], [1.724, 2.048, 2.503], [4.466, 3.481, 7.33], [2.624, 2.724, 10.176], [2.354, 5.848, 7.239], [6.028, 2.351, 10.37], [8.553, 5.3, 10.368], [5.134, 2.322, 3.986], [5.403, 10.489, 1.603]]}}, "structure_relaxed_by_dft": {"cubic_cell_side_angstrom": 10.719, "positions_angstrom": {"Ga": [[5.71, 9.624, 9.278], [10.64, 10.362, 3.142], [0.777, 7.546, 4.478], [0.347, 7.497, 8.8], [5.74, 5.833, 3.675], [7.337, 3.309, 2.138], [3.112, 10.395, 4.281], [2.659, 4.786, 4.29], [3.674, 7.609, 2.561], [3.651, 6.909, 9.934]], "Hf": [[9.62, 8.23, 0.615], [6.446, 0.914, 6.84], [6.167, 6.445, 7.548]], "O": [[3.196, 3.053, 3.54], [1.392, 3.347, 0.983], [6.261, 8.21, 8.193], [2.84, 0.127, 6.03], [9.928, 0.135, 8.279], [5.741, 9.78, 5.557], [9.956, 6.439, 4.236], [8.831, 9.762, 10.419], [3.911, 5.941, 3.599], [8.091, 10.497, 6.269], [2.726, 0.991, 0.69], [0.289, 3.069, 7.376], [9.913, 8.948, 2.349], [2.176, 7.063, 8.781], [9.227, 0.438, 4.027], [1.909, 6.404, 5.341], [8.586, 1.674, 10.178], [4.844, 2.068, 5.964], [10.7, 6.464, 1.135], [4.82, 10.662, 7.857], [0.778, 8.768, 10.433], [1.718, 7.639, 2.828], [7.805, 6.851, 0.769], [0.826, 1.731, 9.722], [0.086, 8.258, 7.19], [6.038, 4.514, 6.373], [2.958, 4.257, 6.117], [7.526, 5.146, 8.561], [2.799, 6.507, 0.911], [9.954, 4.038, 9.581], [0.392, 9.269, 4.781], [5.915, 3.981, 3.225], [5.983, 2.499, 8.317], [0.441, 2.88, 3.923], [9.557, 4.162, 5.485], [8.542, 3.113, 3.49], [9.52, 6.935, 9.609], [5.221, 0.458, 10.444], [8.463, 8.45, 4.903], [3.707, 8.533, 6.816], [8.157, 2.292, 6.704], [6.753, 9.565, 2.659], [6.328, 1.769, 1.656], [7.22, 0.119, 8.673], [4.378, 0.604, 3.235], [0.166, 0.844, 6.023], [5.429, 6.481, 10.268], [4.394, 3.427, 10.503], [3.837, 8.663, 4.216], [1.883, 4.375, 9.144], [4.262, 5.602, 8.017], [3.637, 9.276, 1.575], [0.31, 5.66, 7.66], [1.287, 5.142, 2.932], [8.047, 6.321, 6.334], [3.877, 8.804, 9.667], [5.509, 7.106, 2.146], [7.125, 3.947, 0.355], [3.013, 2.199, 8.18], [7.55, 6.065, 3.737], [1.698, 0.221, 3.298], [9.392, 4.169, 1.386], [10.673, 1.168, 1.756], [6.201, 8.907, 0.291], [2.166, 10.348, 8.433], [5.532, 7.046, 5.565], [6.76, 1.317, 4.646]], "Si": [[3.399, 10.076, 7.349], [6.226, 7.334, 0.691], [1.411, 6.375, 1.791], [4.784, 8.472, 5.563], [8.434, 6.853, 4.825], [8.695, 0.227, 9.364], [0.416, 4.249, 8.454]], "Sn": [[2.464, 9.859, 10.617], [7.457, 10.145, 4.34], [9.541, 2.125, 5.113], [8.009, 4.273, 6.759], [1.064, 1.285, 7.773], [10.216, 2.506, 0.347], [10.031, 4.524, 3.381], [9.919, 9.76, 6.387], [1.72, 2.045, 2.496], [4.444, 3.479, 7.33], [2.623, 2.712, 10.157], [2.346, 5.883, 7.196], [6.042, 2.339, 10.34], [8.544, 5.293, 10.354], [5.111, 2.31, 3.986], [5.381, 10.463, 1.6]]}}, "run_times": ["melt and quench on the learned potential PET-MAD-S 1.6 (with VASP's single points, to correct its pressure), 6 runs (100 to 103 atoms): 2,214 to 4,654 s each on 16 vCPUs (AMD EPYC, Intel Xeon).", "r²SCAN+rVV10 relaxation in VASP, 6 runs (100 to 103 atoms): 617 to 1,129 s each on 16 vCPUs (AMD EPYC, Intel Xeon).", "r²SCAN response to a field in VASP, 4 runs (100 to 103 atoms): 1,318 to 2,853 s each on 16 vCPUs (AMD EPYC, Intel Xeon).", "r²SCAN+rVV10 force constants in VASP, 4 runs (100 to 103 atoms): 1,330 to 2,381 s each on 16 vCPUs (AMD EPYC, Intel Xeon).", "r²SCAN+rVV10 elastic constants in VASP, 6 runs (100 to 103 atoms): 1,872 to 4,043 s each on 16 vCPUs (AMD EPYC).", "HSE06 levels in VASP, 4 runs (100 to 103 atoms): 266 to 354 s each on 16 vCPUs (AMD EPYC).", "r²SCAN optical spectrum in VASP, 4 runs (100 to 103 atoms): 1,853 to 2,869 s each on 16 vCPUs (AMD EPYC).", "r²SCAN response to a field in VASP (again, by damped steps, as the Born charges had missed their sum rule) (103 atoms): 8,280 s on 16 vCPUs (AMD EPYC)."]}